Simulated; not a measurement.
{"formula": "Ir2B", "space_group": "P6_3/mmc", "property": "Mössbauer parameters", "of": {"nucleus": "193Ir"}, "method": {"name": "r²SCAN", "program": "dft", "known_error": "In our tests its isomer shifts missed 7 measured ones by 0.12 mm/s on average, of a range of 2.5, but none was in an alloy."}, "notes": ["The parameters are for atoms at rest. They are calculated with harder PAW data than usual. Velocities are for the γ ray of 73 keV.", "The isomer shift is against Ir metal, from the density at the nucleus by a straight line that is fitted to the measured shifts of 7 sites. So few sites make the known error itself unsure, and five of them are complex ions, which we calculated in salts of our own choice. We have compared this nucleus's splitting with measurement in only one oxide, where they agreed.", "Spin–orbit coupling is left out, which can move the gradients at and beside Ir. In our tests it moved some heavy elements' by next to nothing, and Bi's in Bi₂Se₃ by over half."], "caution": "Some of these results are doubtful; see the notes after them.", "values": {"sites": {"Ir": {"isomer_shift_mm_per_s": -0.36, "quadrupole_splitting_mm_per_s": null}}}, "structure": {"cell": {"a": 2.765, "c": 10.727}, "sites": [["Ir", "4f", "1/3", "2/3", 0.6124], ["B", "2c", "1/3", "2/3", 0.25]], "relaxed_in": "r²SCAN", "starting_structure": "a calculated one, made by putting other elements into a structure from the Materials Project or the Crystallography Open Database and relaxing it with the learned potential PET-OMat"}, "ground_state": {"method": "r²SCAN", "program": "dft", "energy_above_hull_meV_per_atom": 47, "magnetic_order": "none"}, "notes_on_the_results": {"notes": ["At Ir the quadrupole splitting comes out as 0.09 mm/s in size. That isn't given as a value, since a coarser mesh of k-points changes it by 0.15 mm/s.", "The remaining notes are on the crystal's structure and ground state.", "Another structure of this formula, one from our own calculations in space group P2_1/m, lies 47 meV per atom below the crystal."]}, "run_times": {"this_property": ["r²SCAN single point with electric field gradients, 2 runs (6 atoms, 800 eV cutoff): 42 s (3,174 k-points) and 53 s (6,728 k-points) on 4 vCPUs (AMD EPYC)."]}}